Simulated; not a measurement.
{"case": "In in place of Si at the interface of NiSi(100) on Si(111)", "method": "The results below are calculated by density functional theory, and not measured. Each follows the name of its functional. The learned potential PET-MAD relaxed 200 starting structures. From its lowest and displacements of the best, r²SCAN in our DFT code (PAW, 500 eV, Gaussian smearing of 0.1 eV) relaxed 19 to 0.02 eV/Å on a shifted 3×2 k-mesh, and gave the listed sites' values on 6×4. The slab has a dipole correction. Its two ends are held, at the distance that PET-MAD's relaxation or else the clean cell gave, unless r²SCAN's stress across it was over 0.3 GPa and so reset that. HSE06, also in our DFT code, ran on the whole cell at r²SCAN's structures. Its value is its difference from r²SCAN on 3×2, added to r²SCAN's. Taking that on 2×1 instead moves the energies and shifts that are given by up to 0.04 eV. For 5 of HSE06's sites our DFT code warned that a state with a gap or unpaired electrons might lie lower, which wasn't pursued. Band edges are the bulk crystal's in the same functional, placed in the cell by the potential at its atoms. For the lower density, only each region's lowest site, and any undistorted rival of a distorted one, were relaxed again by r²SCAN in a wider cell, with spin where they had it and values on 3×3. The meshes leave a change of under about 0.03 eV between the densities unresolved. A site has spin only where a moment is given. Nothing has spin–orbit coupling.", "check_against_measurements": "This method failed its check against measurements: r²SCAN missed 14 segregation and partition energies at silicides and germanides by 0.46 eV (root mean square), against 0.28 eV for guessing zero, though nearly all of those rest on one study each and about half weren't at equilibrium. Its shifts at the lowest site missed 22 measured changes in the effective barrier, mostly at unknown densities of dopant, by 0.26 eV, against 0.29 eV for guessing no change, and had the right sign for only 11 of the 15 that were 0.1 eV or more. No measurement tested the segregation energy from the semiconductor's interior, which site is lowest, the barriers themselves, or any value in HSE06 or at the lower density.", "numerical_checks": "In 24 cases at contacts, r²SCAN single points in VASP came within 0.08 eV of our DFT code's for one segregation energy each and any shift, and a finer k-mesh moved those by up to 0.04 eV. A longer search found no lower site for that energy but for a form of Se in Si that only a dense sheet can take. A slab thinner by a fifth moved four dopants' energies at one contact by up to 0.07 eV from the semiconductor's interior and 0.13 eV from the metal's.", "limits": "This is one ordered interface at 0 K, with one dopant atom in each cell. It has no steps, dislocations, vacancies, clusters or second phases, which can dominate a real sample, and nothing tests whether so much of the dopant would dissolve.", "interface": "Calculated figures here are r²SCAN's, unless another method is named. NiSi (MnP type, space group Pnma, with a = 5.11, b = 3.35 and c = 5.57 Å before straining) is laid with its (100) face on Si(111), and its [0 0 1] direction along the semiconductor's [1 −1 0]. The semiconductor has r²SCAN's own lattice, and the contact is strained to fit it, by +3.7% along that direction and −0.4% across it. That leaves it under a mean tension of 3.4 GPa, which a relaxed film lacks. That stress lowers a dopant's energy inside the contact by about 0.11 eV for each 5 Å³ that it adds, and does the opposite for one that shrinks the crystal. This orientation was picked because it fits a small cell, and needn't be the one in which a real film grows. The Si ends in a plane of 4 Si (a whole one has 6). The next plane has 6 Ni, and the one over it 4 Si. The bonds from the semiconductor to the contact, up to 1.2 times the sum of the covalent radii, are 22 Si–Ni of 2.15 to 2.81 Å and 8 Si–Si of 2.48 to 2.66 Å. The slab has 29 Å of the semiconductor under 15 Å of the contact. The contact's far face is held on the strained crystal's sites, and is bare. Hydrogen closes every bond of the semiconductor's far face. The learned potential PET-MAD searched over where each crystal ends and how the two lie, with single atoms of Ni and Si added or removed, and r²SCAN relaxed 10 of its lowest structures. The lowest of those was taken. Short anneals with that potential then found no lower arrangement of the same atoms. The search may have missed a lower structure, and kept only abrupt ones, so any mixing or further reaction of the two crystals is left out. The structure wasn't compared with a measured one.", "definitions": "The segregation energy is that of the cell with In on the lowest site found at the interface, less that with it on the lowest found in one side's interior, both in place of Si. It is negative where the dopant prefers the interface, which reaches from about 3.6 Å under the boundary to 3.5 Å over it. The boundary is the height at which Si, below, meets NiSi. The energies in sites count from that lowest site at the interface. Every cell is neutral and has one dopant, so in an interior too the dopants form a sheet. Its carriers can pass to the other side, 1 to 2 nm away, so that reference isn't a bulk crystal's at a set Fermi level. The shift is the doped cell's barrier for electrons less the clean cell's, from the electrostatic potential at the deep atoms of each side, so that it includes any band bending in the first 1 to 2 nm. The barrier for holes changes by as much the other way. A barrier lies between the Fermi level and a band edge of bulk Si, and is negative where the Fermi level is in that band. In was also tried in place of Ni or as an interstitial, with DFT only where the potential put that near the lowest. Sites that replace different atoms are compared at the chemical potentials that the crystals Si and NiSi set.", "warnings": ["In r²SCAN the fit leaves NiSi under a mean tension of 3.4 GPa, which can move a misfitting dopant's energy there by tenths of an eV from a relaxed film's.", "Some of these results are doubtful; see the notes after them."], "dopant_density_in_1e14_per_cm2": 1.3, "segregation_energy_eV": {"from the interior of Si": {"r2SCAN": -1.17, "HSE06": -1.45}, "from the interior of NiSi": {"r2SCAN": -0.8, "HSE06": -0.8}}, "electron_barrier_shift_eV": {"r2SCAN": 0.04, "HSE06": 0.02}, "lowest_site_at_the_interface": {"relaxed_in": "r2SCAN", "place": "the second atomic layer of NiSi", "sort": "in place of Si", "height_over_the_boundary_A": 1.3, "neighbours": "5 Ni at 2.47 to 2.81 Å and 2 Si at 2.67 to 2.76 Å", "replaces_atom": 118}, "partition_energy_eV": {"inside NiSi less inside Si": {"r2SCAN": -0.37, "HSE06": -0.65}}, "barriers_eV": {"r2SCAN": {"clean": {"for electrons": 0.28, "for holes": 0.49}, "doped": {"for electrons": 0.32, "for holes": 0.45}}, "HSE06": {"clean": {"for electrons": 0.46, "for holes": 0.69}, "doped": {"for electrons": 0.48, "for holes": 0.67}}}, "at_a_lower_density_in_r2SCAN": {"dopant_density_in_1e14_per_cm2": 0.65, "segregation_energy_eV": {"from the interior of Si": -1.16, "from the interior of NiSi": -0.78}, "electron_barrier_shift_eV": 0.02, "neighbours_at_the_interface": "5 Ni at 2.47 to 2.78 Å and 2 Si at 2.65 to 2.76 Å"}, "sites": [{"relaxed_in": "r2SCAN", "place": "the interior of Si", "sort": "in place of Si", "height_over_the_boundary_A": -15.9, "neighbours": "4 Si at 2.52 to 2.54 Å", "replaces_atom": 51, "counts_as_the_interface": false, "energy_eV": {"r2SCAN": 1.17, "HSE06": 1.45}, "raises_the_upper_ends_levels_against_the_lowers_by_eV": {"r2SCAN": -0.46}}, {"relaxed_in": "r2SCAN", "place": "the sixth atomic layer of Si", "sort": "in place of Si", "height_over_the_boundary_A": -7.3, "neighbours": "4 Si at 2.52 to 2.54 Å", "replaces_atom": 65, "counts_as_the_interface": false, "energy_eV": {"r2SCAN": 0.95}, "raises_the_upper_ends_levels_against_the_lowers_by_eV": {"r2SCAN": -0.46}}, {"relaxed_in": "r2SCAN", "place": "the third atomic layer of Si", "sort": "in place of Si", "height_over_the_boundary_A": -3.3, "neighbours": "4 Si at 2.51 to 2.61 Å", "replaces_atom": 107, "counts_as_the_interface": true, "energy_eV": {"r2SCAN": 0.51, "HSE06": 0.65}, "electron_barrier_shift_eV": {"r2SCAN": 0.26, "HSE06": 0.3}}, {"relaxed_in": "r2SCAN", "place": "the second atomic layer of Si", "sort": "in place of Si", "height_over_the_boundary_A": -1.4, "neighbours": "3 Ni at 2.44 to 2.95 Å and 3 Si at 2.48 to 2.83 Å", "replaces_atom": 112, "counts_as_the_interface": true, "energy_eV": {"r2SCAN": 0.04, "HSE06": 0.12}, "electron_barrier_shift_eV": {"r2SCAN": 0.06, "HSE06": 0.06}}, {"relaxed_in": "r2SCAN", "place": "the second atomic layer of Si", "sort": "in place of Si", "height_over_the_boundary_A": -1.2, "neighbours": "4 Si at 2.51 to 2.87 Å and 2 Ni at 2.53 to 2.79 Å", "replaces_atom": 108, "counts_as_the_interface": true, "energy_eV": {"r2SCAN": 0.08}, "electron_barrier_shift_eV": {"r2SCAN": 0.08}}, {"relaxed_in": "r2SCAN", "place": "the first atomic layer of Si", "sort": "in place of Si", "height_over_the_boundary_A": -0.9, "neighbours": "4 Si at 2.58 to 2.83 Å and 2 Ni at 2.62 to 2.66 Å", "replaces_atom": 109, "counts_as_the_interface": true, "energy_eV": {"r2SCAN": 0.13}, "electron_barrier_shift_eV": {"r2SCAN": 0.01}}, {"relaxed_in": "r2SCAN", "place": "the second atomic layer of NiSi", "sort": "in place of Si", "height_over_the_boundary_A": 1.3, "neighbours": "5 Ni at 2.47 to 2.81 Å and 2 Si at 2.67 to 2.76 Å", "replaces_atom": 118, "counts_as_the_interface": true, "energy_eV": {"r2SCAN": 0.0, "HSE06": 0.0}, "electron_barrier_shift_eV": {"r2SCAN": 0.04, "HSE06": 0.02}}, {"relaxed_in": "r2SCAN", "place": "the third atomic layer of NiSi", "sort": "in place of Si", "height_over_the_boundary_A": 1.8, "neighbours": "5 Ni at 2.53 to 2.69 Å and 3 Si at 2.64 to 2.88 Å", "replaces_atom": 129, "counts_as_the_interface": true, "energy_eV": {"r2SCAN": 0.14}, "electron_barrier_shift_eV": {"r2SCAN": 0.06}}, {"relaxed_in": "r2SCAN", "place": "the interior of NiSi", "sort": "in place of Si", "height_over_the_boundary_A": 9.6, "neighbours": "6 Ni at 2.49 to 2.60 Å and 2 Si at 2.77 to 2.78 Å", "replaces_atom": 184, "counts_as_the_interface": false, "energy_eV": {"r2SCAN": 0.8, "HSE06": 0.8}}], "change_in_an_electrons_potential_energy": {"about": "In r²SCAN, with the dopant on that lowest site: the median over the other atoms in slices of 4 Å, against the deep atoms of Si.", "height_over_the_boundary_A": [-29, -26, -23, -19, -14, -10, -6, -2, 2, 6, 10, 14], "eV": [0.0, 0.0, 0.0, 0.0, 0.0, 0.0, 0.0, 0.01, 0.0, -0.03, -0.04, -0.04]}, "structures": {"about": "Cartesian positions in Å, both relaxed in r²SCAN. The doped one has the lowest site at the interface, and began from PET-MAD's relaxed structure. Atoms count from 1.", "cell": [[0.0, 6.6678, 0.0], [-11.5489, 0.0, 0.0], [0.0, 0.0, 59.4635]], "boundary_z": 37.25, "held_atoms": [1, 2, 8, 9, 15, 16, 22, 23, 29, 30, 36, 37, 43, 44, 45, 46, 47, 48, 172, 176, 177, 178, 188, 192, 193, 194, 204, 208, 209, 210, 220, 224, 225, 226], "clean": ["Si -1.926 3.336 7.995", "Si -0.001 4.447 8.755", "Si 0.000 4.446 11.110", "Si -9.624 5.557 11.896", "Si -9.624 5.556 14.252", "Si -7.699 -0.001 15.038", "Si -7.698 -0.002 17.395", "Si -3.851 0.001 7.995", "Si -1.926 1.113 8.755", "Si -1.925 1.112 11.109", "Si 0.000 2.223 11.896", "Si 0.001 2.222 14.252", "Si -9.623 3.333 15.038", "Si -9.623 3.333 17.395", "Si -9.625 3.336 7.995", "Si -7.700 4.447 8.755", "Si -7.699 4.446 11.110", "Si -5.774 5.557 11.896", "Si -5.774 5.556 14.252", "Si -3.849 -0.001 15.038", "Si -3.848 -0.001 17.395", "Si -0.001 0.001 7.995", "Si -9.625 1.113 8.754", "Si -9.624 1.112 11.109", "Si -7.699 2.223 11.896", "Si -7.699 2.222 14.253", "Si -5.774 3.333 15.038", "Si -5.773 3.333 17.395", "Si -5.776 3.336 7.995", "Si -3.851 4.446 8.755", "Si -3.850 4.446 11.110", "Si -1.925 5.557 11.896", "Si -1.924 5.556 14.253", "Si 0.001 -0.001 15.039", "Si 0.001 -0.001 17.396", "Si -7.700 0.001 7.995", "Si -5.776 1.113 8.754", "Si -5.775 1.112 11.109", "Si -3.850 2.223 11.896", "Si -3.849 2.222 14.252", "Si -1.924 3.333 15.038", "Si -1.923 3.332 17.395", "H -1.925 3.336 6.500", "H -3.851 0.001 6.500", "H -9.625 3.336 6.500", "H -0.001 0.001 6.500", "H -5.775 3.336 6.500", "H -7.700 0.001 6.500", "Si -5.773 1.109 18.181", "Si -5.772 1.109 20.538", "Si -3.848 2.220 21.323", "Si -3.848 2.220 23.680", "Si -1.922 3.327 24.465", "Si -1.921 3.324 26.821", "Si 0.000 4.438 27.602", "Si -0.004 4.434 29.955", "Si -9.640 5.555 30.729", "Si -7.698 4.443 18.182", "Si -7.697 4.443 20.540", "Si -5.771 5.554 21.324", "Si -5.770 5.553 23.682", "Si -3.845 -0.002 24.468", "Si -3.843 -0.001 26.825", "Si -1.919 1.106 27.626", "Si -1.918 1.105 29.992", "Si -11.525 2.216 30.754", "Si -1.923 1.110 18.182", "Si -1.922 1.109 20.540", "Si 0.003 2.220 21.324", "Si 0.005 2.219 23.682", "Si -9.619 3.332 24.468", "Si -9.617 3.333 26.825", "Si -7.693 4.440 27.626", "Si -7.692 4.438 29.992", "Si -5.751 5.550 30.754", "Si -3.848 4.444 18.181", "Si -3.847 4.443 20.538", "Si -1.922 5.553 21.325", "Si -1.921 5.552 23.683", "Si 0.003 -0.003 24.470", "Si 0.004 -0.003 26.828", "Si -9.615 1.109 27.602", "Si -9.611 1.109 29.956", "Si -7.690 2.209 30.774", "Si -9.622 1.110 18.181", "Si -9.621 1.109 20.538", "Si -7.697 2.220 21.325", "Si -7.696 2.219 23.683", "Si -5.772 3.331 24.470", "Si -5.771 3.331 26.828", "Si -3.840 4.443 27.602", "Si -3.836 4.443 29.956", "Si -1.916 5.542 30.774", "Si 0.001 4.443 18.181", "Si 0.002 4.443 20.538", "Si -9.623 5.554 21.323", "Si -9.622 5.554 23.680", "Si -7.696 6.661 24.465", "Si -7.695 6.658 26.821", "Si -5.774 1.105 27.602", "Si -5.779 1.100 29.955", "Si -3.865 2.221 30.729", "Si -5.723 5.563 33.114", "Si -3.809 0.041 33.926", "Si -3.752 0.102 36.298", "Si -1.905 5.570 33.146", "Si -11.536 0.029 33.949", "Si -0.270 6.629 36.321", "Si -9.557 1.092 36.722", "Si -3.871 2.226 33.078", "Si -1.921 3.293 33.814", "Si -2.035 2.797 36.078", "Si -0.111 4.288 36.748", "Ni -4.299 2.377 37.747", "Ni -4.572 5.535 40.180", "Ni -4.883 6.060 42.744", "Ni -4.939 2.685 40.264", "Si -5.640 4.165 38.643", "Si -2.778 2.322 39.476", "Si -3.789 4.122 41.840", "Si -6.638 5.790 41.185", "Ni -4.554 2.147 42.814", "Ni -7.732 4.339 37.552", "Ni -7.701 0.414 38.001", "Ni -7.431 3.785 40.186", "Ni -7.772 4.379 42.744", "Ni -7.734 1.077 40.351", "Si -8.592 2.424 38.637", "Si -5.672 0.736 39.204", "Si -6.658 2.459 41.898", "Si -9.557 4.107 41.176", "Ni -7.460 0.475 42.821", "Si -11.497 2.229 33.114", "Si -9.583 3.375 33.926", "Si -9.526 3.436 36.298", "Si -7.679 2.236 33.146", "Si -5.762 3.363 33.949", "Si -6.045 3.295 36.321", "Si -3.783 4.426 36.722", "Si -9.645 5.560 33.078", "Si -7.696 6.626 33.814", "Si -7.810 6.131 36.078", "Si -5.885 0.954 36.748", "Ni -10.074 5.711 37.747", "Ni -10.347 2.201 40.180", "Ni -10.658 2.727 42.744", "Ni -10.714 6.019 40.264", "Si -11.414 0.832 38.643", "Si -8.553 5.656 39.475", "Si -9.564 0.789 41.840", "Si -0.864 2.457 41.185", "Ni -10.329 5.480 42.814", "Ni -1.957 1.005 37.552", "Ni -1.926 3.748 38.001", "Ni -1.656 0.451 40.186", "Ni -1.997 1.046 42.744", "Ni -1.960 4.411 40.351", "Si -2.818 5.757 38.637", "Si -11.446 4.070 39.204", "Si -0.883 5.793 41.898", "Si -3.782 0.774 41.176", "Ni -1.685 3.809 42.821", "Ni -7.444 3.816 45.297", "Ni -7.772 4.391 47.810", "Ni -7.776 1.056 45.346", "Si -8.560 2.419 43.704", "Si -5.678 0.750 44.392", "Si -6.656 2.450 46.931", "Si -9.545 4.122 46.233", "Ni -7.448 0.480 47.877", "Ni -7.434 3.799 50.319", "Ni -7.769 4.382 52.898", "Ni -7.778 1.063 50.393", "Si -8.561 2.415 48.752", "Si -5.670 0.744 49.481", "Si -6.653 2.451 52.013", "Si -9.540 4.118 51.316", "Ni -7.439 0.478 52.964", "Ni -4.559 5.482 45.276", "Ni -4.886 6.061 47.808", "Ni -4.886 2.722 45.352", "Si -5.673 4.082 43.699", "Si -2.786 2.410 44.392", "Si -3.771 4.124 46.928", "Si -6.659 5.791 46.233", "Ni -4.556 2.151 47.876", "Ni -4.547 5.467 50.323", "Ni -4.881 6.049 52.898", "Ni -4.890 2.730 50.392", "Si -5.669 4.084 48.750", "Si -2.783 2.410 49.483", "Si -3.766 4.118 52.013", "Si -6.653 5.785 51.316", "Ni -4.552 2.145 52.964", "Ni -10.333 2.148 45.276", "Ni -10.661 2.727 47.808", "Ni -10.661 6.056 45.352", "Si -11.448 0.748 43.699", "Si -8.561 5.744 44.392", "Si -9.546 0.790 46.928", "Si -0.884 2.457 46.233", "Ni -10.331 5.485 47.876", "Ni -10.322 2.133 50.323", "Ni -10.656 2.715 52.898", "Ni -10.665 6.064 50.392", "Si -11.443 0.750 48.750", "Si -8.557 5.744 49.483", "Si -9.540 0.784 52.013", "Si -0.879 2.451 51.316", "Ni -10.326 5.479 52.964", "Ni -1.670 0.482 45.297", "Ni -1.997 1.058 47.810", "Ni -2.001 4.390 45.346", "Si -2.786 5.753 43.704", "Si -11.452 4.084 44.392", "Si -0.882 5.784 46.931", "Si -3.770 0.788 46.233", "Ni -1.674 3.814 47.878", "Ni -1.659 0.465 50.319", "Ni -1.994 1.048 52.898", "Ni -2.004 4.397 50.393", "Si -2.786 5.749 48.752", "Si -11.445 4.078 49.481", "Si -0.879 5.785 52.013", "Si -3.766 0.784 51.316", "Ni -1.665 3.812 52.964"], "doped": ["Si -1.926 3.336 7.886", "Si -0.001 4.447 8.647", "Si -0.001 4.445 11.002", "Si -9.625 5.556 11.788", "Si -9.625 5.554 14.145", "Si -7.700 -0.003 14.932", "Si -7.700 -0.005 17.289", "Si -3.851 0.001 7.887", "Si -1.926 1.113 8.646", "Si -1.926 1.111 11.001", "Si -0.001 2.222 11.788", "Si -0.001 2.220 14.145", "Si -9.625 3.331 14.931", "Si -9.625 3.329 17.289", "Si -9.625 3.336 7.886", "Si -7.700 4.447 8.647", "Si -7.700 4.445 11.002", "Si -5.775 5.556 11.788", "Si -5.775 5.554 14.145", "Si -3.851 -0.003 14.932", "Si -3.850 -0.004 17.289", "Si -0.001 0.001 7.887", "Si -9.625 1.113 8.646", "Si -9.625 1.111 11.001", "Si -7.700 2.222 11.788", "Si -7.700 2.220 14.145", "Si -5.775 3.331 14.931", "Si -5.775 3.330 17.289", "Si -5.775 3.336 7.886", "Si -3.851 4.446 8.647", "Si -3.851 4.445 11.002", "Si -1.926 5.556 11.788", "Si -1.926 5.554 14.145", "Si -0.001 -0.003 14.932", "Si -0.001 -0.004 17.290", "Si -7.700 0.001 7.887", "Si -5.776 1.113 8.646", "Si -5.776 1.111 11.001", "Si -3.851 2.222 11.788", "Si -3.851 2.220 14.145", "Si -1.926 3.331 14.931", "Si -1.926 3.329 17.289", "H -1.925 3.336 6.391", "H -3.851 0.001 6.392", "H -9.625 3.336 6.391", "H -0.001 0.001 6.392", "H -5.775 3.336 6.392", "H -7.700 0.001 6.392", "Si -5.776 1.106 18.075", "Si -5.776 1.105 20.433", "Si -3.851 2.216 21.219", "Si -3.852 2.215 23.576", "Si -1.925 3.321 24.362", "Si -1.925 3.317 26.720", "Si -0.005 4.431 27.504", "Si -0.009 4.424 29.860", "Si -9.645 5.547 30.637", "Si -7.700 4.440 18.076", "Si -7.700 4.438 20.434", "Si -5.775 5.549 21.219", "Si -5.774 5.548 23.576", "Si -3.849 -0.007 24.360", "Si -3.848 -0.007 26.716", "Si -1.925 1.095 27.519", "Si -1.926 1.090 29.884", "Si -11.540 2.201 30.650", "Si -1.926 1.106 18.076", "Si -1.926 1.105 20.435", "Si 0.000 2.215 21.220", "Si 0.001 2.214 23.578", "Si -9.624 3.326 24.365", "Si -9.623 3.326 26.723", "Si -7.700 4.435 27.522", "Si -7.699 4.433 29.888", "Si -5.757 5.544 30.649", "Si -3.850 4.440 18.075", "Si -3.850 4.439 20.432", "Si -1.925 5.548 21.220", "Si -1.925 5.546 23.578", "Si -0.002 -0.009 24.364", "Si -0.002 -0.012 26.723", "Si -9.622 1.101 27.499", "Si -9.622 1.098 29.853", "Si -7.698 2.199 30.659", "Si -9.625 1.106 18.075", "Si -9.624 1.105 20.433", "Si -7.700 2.215 21.221", "Si -7.700 2.214 23.579", "Si -5.776 3.327 24.366", "Si -5.775 3.327 26.726", "Si -3.843 4.439 27.499", "Si -3.839 4.440 29.853", "Si -1.918 5.532 30.686", "Si -0.001 4.440 18.075", "Si -0.001 4.438 20.432", "Si -9.626 5.549 21.218", "Si -9.626 5.548 23.575", "Si -7.701 6.656 24.360", "Si -7.701 6.653 26.717", "Si -5.778 1.099 27.496", "Si -5.782 1.094 29.849", "Si -3.866 2.218 30.617", "Si -5.730 5.559 33.007", "Si -3.816 0.044 33.806", "Si -3.751 0.122 36.167", "Si -1.908 5.552 33.064", "Si -11.541 0.013 33.879", "Si -0.285 6.589 36.265", "Si -9.559 1.065 36.686", "Si -3.873 2.226 32.962", "Si -1.930 3.273 33.750", "Si -2.113 2.717 36.013", "Si -0.121 4.268 36.701", "Ni -4.110 2.304 37.438", "Ni -4.442 5.649 40.276", "Ni -4.878 6.071 42.761", "Ni -4.914 2.648 40.320", "In -5.647 4.378 38.536", "Si -2.821 2.305 39.405", "Si -3.775 4.128 41.841", "Si -6.611 5.767 41.169", "Ni -4.559 2.176 42.857", "Ni -7.913 4.322 37.357", "Ni -7.678 0.372 37.958", "Ni -7.511 3.757 40.227", "Ni -7.773 4.374 42.749", "Ni -7.727 1.068 40.321", "Si -8.574 2.414 38.586", "Si -5.645 0.775 39.184", "Si -6.663 2.447 41.900", "Si -9.583 4.105 41.166", "Ni -7.464 0.460 42.803", "Si -11.522 2.204 33.008", "Si -9.606 3.347 33.792", "Si -9.600 3.361 36.148", "Si -7.689 2.225 33.025", "Si -5.770 3.353 33.824", "Si -6.119 3.252 36.167", "Si -3.712 4.447 36.568", "Si -9.651 5.551 32.990", "Si -7.695 6.625 33.718", "Si -7.861 6.149 35.985", "Si -5.885 0.956 36.703", "Ni -10.112 5.719 37.734", "Ni -10.348 2.183 40.150", "Ni -10.670 2.714 42.723", "Ni -10.735 6.010 40.249", "Si -11.438 0.811 38.626", "Si -8.564 5.626 39.434", "Si -9.561 0.774 41.812", "Si -0.881 2.438 41.145", "Ni -10.334 5.474 42.806", "Ni -1.936 0.957 37.518", "Ni -1.909 3.703 37.938", "Ni -1.702 0.423 40.165", "Ni -1.979 1.061 42.758", "Ni -1.952 4.392 40.316", "Si -2.816 5.710 38.585", "Si -11.442 4.055 39.159", "Si -0.891 5.791 41.882", "Si -3.752 0.854 41.229", "Ni -1.673 3.803 42.806", "Ni -7.449 3.812 45.292", "Ni -7.774 4.391 47.808", "Ni -7.784 1.052 45.342", "Si -8.568 2.408 43.691", "Si -5.687 0.755 44.396", "Si -6.659 2.447 46.927", "Si -9.547 4.118 46.232", "Ni -7.449 0.477 47.879", "Ni -7.433 3.800 50.320", "Ni -7.768 4.382 52.898", "Ni -7.777 1.064 50.394", "Si -8.558 2.414 48.751", "Si -5.671 0.745 49.478", "Si -6.653 2.451 52.013", "Si -9.540 4.118 51.316", "Ni -7.439 0.478 52.964", "Ni -4.553 5.490 45.274", "Ni -4.888 6.064 47.808", "Ni -4.886 2.728 45.354", "Si -5.679 4.099 43.707", "Si -2.777 2.422 44.403", "Si -3.769 4.129 46.927", "Si -6.659 5.791 46.232", "Ni -4.556 2.153 47.875", "Ni -4.549 5.467 50.324", "Ni -4.881 6.049 52.898", "Ni -4.891 2.731 50.392", "Si -5.669 4.085 48.748", "Si -2.783 2.412 49.482", "Si -3.766 4.118 52.013", "Si -6.653 5.785 51.316", "Ni -4.552 2.145 52.964", "Ni -10.332 2.142 45.272", "Ni -10.658 2.727 47.810", "Ni -10.658 6.050 45.350", "Si -11.437 0.739 43.695", "Si -8.562 5.740 44.386", "Si -9.545 0.789 46.928", "Si -0.878 2.463 46.235", "Ni -10.331 5.484 47.875", "Ni -10.320 2.134 50.324", "Ni -10.656 2.715 52.898", "Ni -10.663 6.065 50.392", "Si -11.441 0.752 48.752", "Si -8.556 5.744 49.483", "Si -9.540 0.784 52.013", "Si -0.879 2.451 51.316", "Ni -10.326 5.479 52.964", "Ni -1.666 0.487 45.300", "Ni -1.994 1.060 47.810", "Ni -1.992 4.398 45.348", "Si -2.773 5.757 43.702", "Si -11.448 4.074 44.383", "Si -0.881 5.787 46.935", "Si -3.769 0.791 46.238", "Ni -1.671 3.818 47.879", "Ni -1.658 0.467 50.318", "Ni -1.994 1.048 52.898", "Ni -2.004 4.398 50.392", "Si -2.788 5.750 48.751", "Si -11.444 4.079 49.483", "Si -0.879 5.785 52.013", "Si -3.766 0.784 51.316", "Ni -1.665 3.812 52.964"]}, "notes_on_the_results": {"warnings": ["In r²SCAN a site about halfway to the interior of Si differs from the like site there by −0.22 eV, so that reference depends on its depth or its neighbours."]}, "run_times": ["r²SCAN relaxation in our DFT code, 20 runs (226 atoms): 294 to 785 s each on 16 vCPUs (AMD EPYC).", "search of the dopant's sites with the learned potential PET-MAD (226 atoms): 863 s on 16 vCPUs (Intel Xeon).", "r²SCAN single point in our DFT code, 24 runs (226 atoms): 77 to 953 s each on 16 vCPUs (AMD EPYC).", "run in our DFT code that needed a larger machine (226 atoms): 413 s on 16 vCPUs (AMD EPYC).", "r²SCAN single point in our DFT code, 5 runs (226 to 452 atoms): 214 to 913 s each on 32 vCPUs (AMD EPYC).", "HSE06 single point in our DFT code, 6 runs (226 atoms): 440 to 526 s each on 32 vCPUs (AMD EPYC).", "HSE06 single point in our DFT code, 6 runs (226 atoms): 401 to 488 s each on 16 vCPUs (AMD EPYC).", "r²SCAN relaxation in our DFT code, 4 runs (452 atoms): 682 to 939 s each on 32 vCPUs (AMD EPYC).", "r²SCAN band edges of a bulk crystal in our DFT code, 2 runs (2 atoms): 5 s each on 16 vCPUs (AMD EPYC).", "HSE06 band edges of a bulk crystal in our DFT code (2 atoms): 7 s on 16 vCPUs (AMD EPYC)."]}